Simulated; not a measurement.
{"formula": "LaScO3", "space_group": "Pnma", "property": "relaxed structure and formation energy", "method": {"name": "r²SCAN", "program": "dft", "known_error": "On oxides and halides in our tests, it missed measured formation enthalpies by 0.07 eV per atom and volumes by 1% on average. Its competing phases and elements may have used one too. Put on one zero, their energies agreed within 0.13 meV per atom in nine of ten, but about one magnetic run in fifty ended in another state."}, "notes": ["A learned potential took the relaxation's first steps, and DFT finished it. No distortion of lower symmetry was looked for, except any that an order of spins or orbitals brings, so the crystal may be unstable against one.", "The hull is built from a list of measured and predicted phases of these elements, in the same method. Most of those were relaxed by a learned potential and then loosely by DFT, which in a few left the potential's cell as it was.", "In our tests the cohesive energies of 22 transition metals missed by 0.4 eV per atom on average, and a compound carries its elements' errors in proportion.", "A label such as O1 counts that element's sites, in the structure's order.", "The formation energy is relative to double hcp La, hcp Sc (ferromagnetic in r²SCAN, unlike the real metal; the moments lower that metal by about 40 meV per Sc atom) and O₂ molecules.", "The gap in r²SCAN is typically 20 to 30% too narrow, by our tests."], "structure": {"cell": {"a": 5.796, "b": 8.097, "c": 5.678}, "sites": [["La", "4c", 0.0438, 0.25, 0.4891], ["Sc", "4a", 0, 0, 0], ["O", "4c", 0.4679, 0.25, 0.598], ["O", "8d", 0.2042, 0.5522, 0.7043]], "relaxed_in": "r²SCAN", "before_relaxation": {"source": "a measured one from the Crystallography Open Database", "space_group": "Pnma", "cell": {"a": 5.791, "b": 8.095, "c": 5.68}, "sites": [["La", "4c", 0.0428, 0.25, 0.49], ["Sc", "4a", 0, 0, 0], ["O", "4c", 0.4723, 0.25, 0.5968], ["O", "8d", 0.2042, 0.5521, 0.7073]]}}, "values": {"formation_energy_eV_per_atom": -3.833, "energy_above_hull_meV_per_atom": 0, "cohesive_energy_eV_per_atom": 7.13, "band_gap_eV": 4.5, "gap_is_direct": true, "least_direct_gap_eV": 4.5, "density_g_per_cm3": 5.78, "volume_Å3_per_atom": 13.32, "magnetic_order": "none", "dimensions_of_bonding": 3, "is_polar": false, "nearest_neighbours_Å": {"Sc–O": 2.1, "La–O": 2.39}, "neighbours": {"La": "8 O at 2.39 to 2.89 Å [2 more O at 3.36 to 3.39 Å]", "Sc": "6 O (2 at 2.10 and 4 at 2.11 Å) [ScO₆ octahedron]", "O1": "2 Sc at 2.11 Å (148° apart) and 2 La at 2.39 and 2.53 Å", "O2": "2 Sc at 2.10 and 2.11 Å (149° apart) and 3 La (1 at 2.42, 1 at 2.70 and 1 at 2.89 Å)"}, "shortest_distances_of_other_pairs_Å": {"La–Sc": 3.33, "La–La": 3.97}, "lowest_mixture_of_other_formulas": [{"formula": "La2O3", "space_group": "P-3m1", "share_of_atoms": 0.5, "formation_energy_eV_per_atom": -3.683, "structure_is_from": "the Materials Project"}, {"formula": "Sc2O3", "space_group": "Ia-3", "share_of_atoms": 0.5, "formation_energy_eV_per_atom": -3.857, "structure_is_from": "the Materials Project"}], "energy_above_that_mixture_meV_per_atom": -63}, "measured": ["Measured at an unlisted temperature: a = 5.791 Å, b = 8.095 Å and c = 5.680 Å (Liferovich and Mitchell, Journal of Solid State Chemistry 177, 2188, 2004; COD 1532823). The relaxed volume is 0.1% larger. In the measured cell, the relaxed fractional coordinates put every atom within 0.03 Å of its measured place.", "The measured band gap is about 6 eV, at an unstated temperature, by optical measurement, taken here to be of the form with space group Pnma (quoted by He and Franchini, arXiv:1209.0486, 2012).", "The measured optical gap is 5.72 eV, from extrapolating the direct absorption edge, at an unstated temperature, by spectroscopic ellipsometry, on a film, taken here to be of the form with space group Pnma (Christen et al., Applied Physics Letters, 2006).", "The measured melting point is about 2660 K (quoted by Hirsch et al., arXiv:1806.05606, 2018).", "The measured lowest 4f–5d absorption of dilute Ce³⁺ in this crystal is 3.85 eV (assessed by Dorenbos, Journal of Materials Chemistry C, 2023).", "The measured Stokes shift of dilute Ce³⁺ in this crystal is 0.8 eV (assessed by Dorenbos, Journal of Materials Chemistry C, 2023).", "The measured higher 5d–4f emission band of dilute Ce³⁺ in this crystal is 3.05 eV, from the absorption and Stokes shift (assessed by Dorenbos, Journal of Materials Chemistry C, 2023).", "A measured gap includes the effects of vibrations and of spin–orbit coupling, which usually narrow it, and an optical one is lower again by the exciton's binding. Where the gap is indirect, a value that isn't said to be direct or indirect may be the lowest direct gap.", "Measured: band gap 6.0 eV (onset of optical conductivity).", "Measured: density 5.786 g/cm³ (perovskite, from unit-cell volume).", "Measured: volume 13.31 Å³/atom (diffraction)."], "notes_on_the_results": {"notes": ["Through its 8 O, La shares faces with 2 Sc, edges with 4 La and 4 Sc, and corners with 6 La and 2 Sc. Through its 6 O, Sc shares faces with 2 La, edges with 4 La, and corners with 2 La and 6 Sc (Sc–O–Sc 148 to 149°).", "Learned potentials relaxed some other structures of this formula and put them higher, and DFT didn't calculate them. The nearest are in space groups P6_3cm and P6_3/mmc, and are estimated to lie about 90 and 95 meV per atom higher.", "The relaxed crystal is itself among the listed phases, one from the Materials Project, and the Materials Project or the COD lists a sample in its space group.", "No moments survive from a start with parallel spins.", "The band gap is direct, at Γ."]}, "run_times": {"relaxation_and_ground_state": ["r²SCAN single point, 2 runs (20 atoms): 14 s (36 k-points, spin-polarised) and 15 s (150 k-points) on 4 vCPUs (AMD EPYC).", "r²SCAN relaxation (20 atoms, 36 k-points, 5 steps): 15 s on 4 vCPUs (AMD EPYC).", "r²SCAN single point with band energies (20 atoms, 36 k-points, bands at 72 k-points): 9 s on 16 vCPUs (AMD EPYC).", "r²SCAN single point with band energies, 2 runs (20 atoms, 36 k-points): 11 s (bands at 15 k-points) and 14 s (bands at 19 k-points) on 4 vCPUs (AMD EPYC).", "Together these used 7.0 vCPU-minutes."]}}